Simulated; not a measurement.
{"formula": "Co2Ge", "space_group": "Pnma", "property": "phonon-limited electrical resistivity", "method": {"name": "An attempt at harmonic phonons and their coupling to each spin's electrons by linear response in PBEsol, without spin–orbit coupling, and then at the Boltzmann equation with the spins held as they came out, whose result our own script scales to the converged plasma energies", "program": "dft", "known_error": "It leaves out magnons and disorder of the spins, and in our tests it gave 0.24 to 0.79 times the measured resistivities of seven magnets that are ordered at 300 K, and Fe's current a polarisation of 21%, against 77% measured in a film (arXiv:2412.20531). Those runs had passed the checks that this one failed."}, "notes": ["Magnons and disorder of the spins are left out. They add to the resistivity and mix the two spins' currents, the more so the nearer the ordering temperature is, which isn't calculated here.", "These numbers are for spins that are held in order, which can itself make directions differ. If the real crystal orders only below 300 K, or not at all, then at 300 K its current isn't polarised, and any disordered moments may scatter more than the phonons do.", "It's in PBEsol since we don't run r²SCAN's linear response on magnets.", "The remaining notes are on the crystal's structure and ground state.", "r²SCAN puts the magnetic metals Cr, Fe and Co too low in energy beside many of their compounds, so one that has been made can seem unstable, most of all where that element is among its competing phases.", "r²SCAN can give a metal moments that are too large, or that the real one lacks, and can choose the wrong order."], "caution": "Some of these results are doubtful; see the notes after them.", "structure": {"cell": {"a": 4.988, "b": 3.819, "c": 7.144}, "sites": [["Co", "4c", 0.0365, 0.25, 0.2236], ["Co", "4c", 0.1743, 0.25, 0.5624], ["Ge", "4c", 0.2033, 0.25, 0.8954]], "relaxed_in": "r²SCAN", "starting_structure": "a calculated one from the Materials Project"}, "values": {"resistivity_300K_microohm_cm": null}, "ground_state": {"method": "r²SCAN", "program": "dft", "energy_above_hull_meV_per_atom": 81, "magnetic_order": "ferromagnetic"}, "notes_on_the_results": {"notes": ["No value is given. PBEsol loses or turns 57% of its moments, so the response would be of another state than the ground state's. Either state may be the real one.", "The run's numbers follow all the same. They may be far off.", "The DFT code relaxed the crystal again in PBEsol, starting from the ground state's magnetic order, where its volume is 2.3% smaller. The moments within its atoms' spheres are 57% below the ground state's, and its net moment is 0.76 μB per formula unit, against the ground state's 1.70. Linear response gave its harmonic phonons and their coupling to each spin's electrons, on a mesh that stands for a supercell 11 Å wide.", "With the spins held as they came out, the Boltzmann equation gives a perfect crystal 44.6 μΩ cm from phonons at 300 K, as the inverse of its mean conductivity. It is 63.8 along a, 50.7 along b and 31.4 along c. The mean free path, weighted by the current, is 4.62 nm.", "Carriers, in PBEsol: those of the majority spin have a plasma energy of 2.23 eV and 0.38 states per eV per atom, with λ = 0.24 and λ_tr = 0.24. Those of the minority have a plasma energy of 1.58 eV and 0.72 states per eV per atom, with λ = 0.59 and λ_tr = 0.55. λ_tr counts each collision by how much it turns the current.", "By Ziman's formula, each spin's conductivity goes as its plasma energy squared over λ_tr. If only phonons scatter, and no collision flips a spin, the current's spin polarisation is then +64% in the mean over directions, and runs from +48% to +81% with the direction.", "By Drude's formula, the resistivity is scaled from the plasma energies on the Fermi surface's mesh to the converged ones. On half as many points along each axis of that mesh, it differs by up to 2%. For any spin that carries much of the current, the full mesh's density of states is within 3% of the converged one. The phonons' own mesh wasn't refined. At q = (0, 0, 0.5), q = (0, 0.5, 0), q = (0, 0.5, 0.5), q = (0.5, 0, 0.5), q = (0.5, 0.5, 0) and q = (0.5, 0.5, 0.5) in the reciprocal axes of the cell that is given, where a distortion would double the primitive cell, the phonons are merely interpolated, so an instability there could be missed."]}, "run_times": {"this_property": ["PBEsol single point, 2 runs (12 atoms, spin-polarised): 5 s (72 k-points) and 84 s (630 k-points) on 4 vCPUs.", "PBEsol relaxation (12 atoms, 280 k-points, spin-polarised, 6 steps): 29 s on 4 vCPUs (Intel Xeon 6975P-C).", "PBEsol DFPT electron–phonon coupling with its ground state and Boltzmann resistivity (12 atoms, 324 k-points, 12-point q-mesh, 6,144-point fine k- and q-mesh, spin-polarised): 1.7 h on 60 vCPUs (Intel Xeon).", "Together these used 101 vCPU-hours."]}}